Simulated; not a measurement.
{"formula": "K3NbSe4", "space_group": "Pnma", "property": "point defect", "of": {"defect": "Br on Se's site", "site": ["Se", "8d", 0.1657, 0.5698, 0.9479]}, "method": {"name": "r²SCAN+rVV10 supercell at one k-point, searched from several starting structures in PBEsol, corrected for its size, and set against HSE06's band edges", "program": "VASP 6.6.1, with our DFT code for the band edges and the permittivity, and pydefect 0.10.1 for the correction"}, "notes": ["The remaining notes are on the crystal's structure and ground state.", "The gap in r²SCAN+rVV10 is typically 20 to 30% too narrow, by our tests."], "caution": "Some of these results are doubtful; see the notes after them.", "values": {"host_band_gap_eV": 2.66, "stable_charges": [1, 0], "further_charges_may_be_stable": true, "transition_levels": [{"charges": "+1/0", "above_valence_band_eV": 1.75, "below_conduction_band_eV": 0.91}], "formation_energy_with_fermi_level_at_valence_band_top_eV": {"+1": -0.17, "0": 1.58, "-1": 4.39}, "formation_energy_with_fermi_level_in_mid_gap_eV": 1.16, "growth_for_these_energies": {"favours_the_defect": "most", "chemical_potentials_from_elements_at_0_K_eV": {"Br": -2.93, "Se": -1.82}, "in_equilibrium_with": ["solid KBr from the Materials Project", "solid K₂Se from the Materials Project", "solid KNb₆Se₈ from the Materials Project"]}, "unpaired_electrons": {"+1": 0, "0": 1}, "capture_of_a_carrier": {"charge_before": 0, "captures": "hole", "zero_phonon_line_eV": 1.75, "relaxation_energy_eV": 0.43, "mean_phonon_energy_meV": 24, "huang_rhys_factor": 17.7, "classical_barrier_to_nonradiative_capture_eV": 1.03, "emission_peak_if_radiative_eV": 1.33, "emission_width_at_300_K_eV": 0.36}}, "structure": {"cell": {"a": 9.597, "b": 11.005, "c": 9.659}, "sites": [["K", "4c", 0.1298, 0.25, 0.0886], ["K", "8d", 0.0562, 0.5457, 0.2923], ["Nb", "4c", 0.2122, 0.25, 0.5156], ["Se", "4c", 0.19, 0.25, 0.7624], ["Se", "4c", 0.4824, 0.25, 0.0848], ["Se", "8d", 0.1657, 0.5698, 0.9479]], "relaxed_in": "r²SCAN+rVV10", "starting_structure": "a calculated one from the Materials Project"}, "ground_state": {"method": "r²SCAN+rVV10", "program": "our DFT code", "energy_above_hull_meV_per_atom": 0, "magnetic_order": "none"}, "notes_on_the_results": {"notes": ["Charges from +1 to −1 were calculated, in a supercell of 64 atoms whose images lie 13.6 Å apart. There, at one mean-value k-point, away from Γ, VASP relaxed twelve defect structures with PBEsol, and then, with r²SCAN+rVV10, the best at each charge that the defect held. A relaxation stops, often at its first step in the second functional, once it is predicted to gain under 4 meV more in the first or 8 meV in the second, and that gain is counted. One that runs out of steps may have up to 50 meV left. The size correction (after Kumagai and Oba) uses a static permittivity of 6.9 to 10.8 by axis. Of three sites it is on the one that is lowest at a charge of +1, by 0.04 and 0.11 eV in PBEsol. Its other charges were started only there, and on another site its levels may differ.", "Aligned by the mean electrostatic potential, HSE06's valence-band top lies 0.25 eV below r²SCAN+rVV10's, and its conduction-band bottom 0.29 eV above r²SCAN+rVV10's, whose gap is 2.12 eV with the supercell's settings. Unless it is said below, a deep level stays put while those edges move, so its depth changes by that edge's shift.", "No negative state was found to be stable in the gap (though the crossing (0/−1) lies only 0.16 eV inside the conduction band).", "At a charge of +1, it has 1 Nb at 2.50 Å and 1 K at 3.41 Å, where Se had 1 Nb at 2.39 Å and 1 K at 3.32 Å. At a charge of 0, with one unpaired electron and 85% of the atoms' spin on one Nb, it has 1 Nb at 2.57 Å and 2 K at 3.33 to 3.45 Å, where Se had 1 Nb at 2.39 Å and 2 K at 3.32 to 3.40 Å.", "At a charge of 0 the defect can capture a hole from the valence-band top, which frees 1.75 eV. The atoms then move, by 3.2 amu^½ Å in mass-weighted distance, and give 0.43 eV to phonons, so the emission peaks at 1.33 eV. Of that relaxation, 0.17 eV is the correction for the cell's size, mostly for the ions' polarisation beyond it. The motion and its forces are only those within the cell. By the forces that set off that motion, the phonons' mean energy is 24 meV, and so the Huang–Rhys factor is 18. That makes the band 0.24 eV wide at half its height in the cold, and 0.36 eV at 300 K. The two states' parabolas cross 1.0 eV up, which is the classical barrier to capture without light. Any error in HSE06's gap passes into these energies. Stiff modes rule the phonons' mean energy, so the Huang–Rhys factor is a lower bound. In our tests in GaN, this method's emission peaks were 0.15 to 0.9 eV too low.", "At a charge of −1 the extra electrons spread widely from each of the search's usual starting structures that settled in PBEsol, whose conduction band lies too low. So three distorted starting structures were relaxed again at a k-point where that band lies 0.14 eV higher. None gave a settled structure with those electrons localised in the gap. A DX centre isn't ruled out.", "Br₂ is taken as no richer than at 1000 K and 1 bar, and all else is at 0 K. With the Fermi level less than 0.17 eV above the valence-band top its energy is below zero, so it would form until it had pushed the Fermi level back.", "At a charge of −1, where it isn't stable, the last carriers may be the band's own, which only so small a cell holds near the defect. Only the nearest neighbours are listed, so longer bonds may be left out. HSE06 often makes so wide a gap too narrow, by a few tenths of an eV or, in the widest, by over 2 eV, so levels may lie further from one edge or both than is given, and one just inside the true gap may be missed. The edges' error also passes into the formation energies of charged states, and of those with a shallow or localised carrier."], "on_the_method": {"known_error": "Twenty donors' levels were 0.15 eV from measured ones on average, but the seven deeper than 0.1 eV were 0.4 off and the worst 1.4; formation energies were 0.5 eV off for Schottky and Frenkel pairs, nearly all in halides, and a like calculation of neutral oxygen vacancies was 0.8 eV off."}}, "run_times": {"this_property": ["Our DFT code, r²SCAN single point (32 atoms, 8 k-points): 24 s on 4 vCPUs (AMD EPYC).", "Our DFT code, r²SCAN single point (32 atoms, 36 k-points): 13 s on 16 vCPUs (AMD EPYC).", "Our DFT code, r²SCAN single point with band energies, 2 runs (32 atoms): 9 s (3×3×3 k-mesh, bands at 4 k-points) and 27 s (8 k-points, bands at 46 k-points) on 16 vCPUs (AMD EPYC).", "Our DFT code, r²SCAN single point with band energies (32 atoms, 8 k-points, bands at 4 k-points): 27 s on 4 vCPUs (AMD EPYC).", "Our DFT code, HSE06 single point (32 atoms, 4 k-points): 3.0 min on 32 vCPUs (Intel Xeon).", "Our DFT code, r²SCAN DFPT Γ-point phonons, permittivity and Born charges with their ground state (32 atoms, 3×3×3 k-mesh, further k-points of its own for the field's response): 7.2 min on 16 vCPUs (Intel Xeon).", "pydefect, finite-size charge corrections, 14 runs: 2 to 3 s each on 4 vCPUs (AMD EPYC), summing to 37 s.", "Its runs, timed or not, include those on the perfect crystal, and any on an element, but not those behind its hull of competing phases."]}}